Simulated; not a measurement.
{"formula": "Ag2Ga2TeS3", "space_group": "C2", "property": "relaxed structure and formation energy", "method": {"name": "r²SCAN", "program": "dft", "known_error": "On compounds other than oxides and halides in our tests, it missed measured formation enthalpies by 0.06 eV per atom and volumes by 1.6% on average. Its competing phases and elements may have used one too. Put on one zero, their energies agreed within 0.13 meV per atom in nine of ten, but about one magnetic run in fifty ended in another state."}, "notes": ["A learned potential took the relaxation's first steps, and DFT finished it. No distortion of lower symmetry was looked for, except any that an order of spins or orbitals brings, so the crystal may be unstable against one.", "The values with spin–orbit coupling rest on a further run, with no atom moved. All the others leave it out.", "The hull is built from a list of measured and predicted phases of these elements, in the same method. Most of those were relaxed by a learned potential and then loosely by DFT, which in a few left the potential's cell as it was.", "In our tests the cohesive energies of 22 transition metals missed by 0.4 eV per atom on average, and a compound carries its elements' errors in proportion.", "A label such as S1 counts that element's sites, in the structure's order.", "The formation energy is relative to fcc Ag, α-Ga, trigonal Te and orthorhombic S₈.", "Our list of phases has no other structure of this formula, so none was compared.", "r²SCAN puts Cu's and Ag's filled d levels too high, so such a compound's gap is typically 0.6 to 1.1 eV too narrow, and can close."], "structure": {"cell": {"a": 12.124, "b": 5.797, "c": 6.044, "beta": 117.53}, "sites": [["Ag", "4c", 0.143, 0, 0.8735], ["Ga", "4c", 0.1292, 0.4557, 0.3928], ["Te", "2a", 0, 0.703, 0], ["S", "2b", 0, 0.2462, 0.5], ["S", "4c", 0.2492, 0.7123, 0.7033]], "relaxed_in": "r²SCAN", "before_relaxation": {"source": "a calculated one, made by putting other elements into a structure from the Materials Project or the Crystallography Open Database and relaxing it with the learned potential PET-OMat", "space_group": "C2", "cell": {"a": 12.341, "b": 5.85, "c": 6.034, "beta": 117.04}, "sites": [["Ag", "4c", 0.1395, 0, 0.8718], ["Ga", "4c", 0.1302, 0.4581, 0.3947], ["Te", "2a", 0, 0.706, 0], ["S", "2b", 0, 0.247, 0.5], ["S", "4c", 0.2492, 0.7161, 0.7079]]}}, "values": {"formation_energy_eV_per_atom": -0.535, "energy_above_hull_meV_per_atom": 25, "cohesive_energy_eV_per_atom": 3.35, "band_gap_eV": 1.33, "gap_is_direct": true, "least_direct_gap_eV": 1.33, "density_g_per_cm3": 5.1, "volume_Å3_per_atom": 23.54, "magnetic_order": "none", "formation_energy_with_spin_orbit_eV_per_atom": -0.532, "band_gap_with_spin_orbit_eV": 1.31, "least_direct_gap_with_spin_orbit_eV": 1.31, "dimensions_of_bonding": 3, "is_polar": true, "nearest_neighbours_Å": {"Ga–S": 2.3, "Ag–S": 2.55, "Ga–Te": 2.59}, "neighbours": {"Ag": "3 S (1 at 2.55, 1 at 2.58 and 1 at 2.59 Å) and 1 Te at 2.79 Å [AgS₃Te, with angles of 97 to 126°]", "Ga": "3 S (2 at 2.30 and 1 at 2.31 Å) and 1 Te at 2.59 Å [GaS₃Te tetrahedron]", "Te": "2 Ga at 2.59 Å and 2 Ag at 2.79 Å", "S1": "2 Ga at 2.30 Å (116° apart) and 2 Ag at 2.55 Å", "S2": "2 Ga at 2.30 and 2.31 Å (115° apart) and 2 Ag at 2.58 and 2.59 Å"}, "shortest_distances_of_other_pairs_Å": {"Ag–Ag": 3.72, "Ag–Ga": 3.79, "Ga–Ga": 3.89}, "lowest_mixture_of_other_formulas": [{"formula": "AgGaS2", "space_group": "I-42d", "share_of_atoms": 0.75, "formation_energy_eV_per_atom": -0.634, "structure_is_from": "the Materials Project"}, {"formula": "AgGaTe2", "space_group": "I-42d", "share_of_atoms": 0.25, "formation_energy_eV_per_atom": -0.34, "structure_is_from": "the Materials Project"}], "energy_above_that_mixture_meV_per_atom": 25}, "notes_on_the_results": {"notes": ["Through its 1 Te and 3 S, Ag shares corners with 4 Ag (Ag–S/Te–Ag 92 to 112°) and 8 Ga. Through its 1 Te and 3 S, Ga shares corners with 8 Ag and 4 Ga (Ga–S/Te–Ga 113 to 116°).", "No moments survive from a start with parallel spins.", "The band gap is direct, at Γ."]}, "run_times": {"relaxation_and_ground_state": ["The learned potential PET-MAD, first guess at the structure, which DFT may not use (8 atoms): 11 s on 4 vCPUs (AMD EPYC).", "r²SCAN single point, 3 runs (8 atoms): from 7 s (32 k-points) to 16 s (200 k-points) on 4 vCPUs (AMD EPYC), summing to 37 s.", "r²SCAN relaxation (8 atoms, 60 k-points, 6 steps): 17 s on 4 vCPUs (AMD EPYC).", "r²SCAN single point with band energies, 2 runs (8 atoms, 60 k-points): 8 s (bands at 5 k-points) and 16 s (bands at 86 k-points) on 4 vCPUs (AMD EPYC).", "r²SCAN+SOC single point with band energies (8 atoms, 32 k-points, bands at 10 k-points): 20 s on 4 vCPUs (AMD EPYC).", "Together these used 7.3 vCPU-minutes."]}}